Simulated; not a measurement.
{"formula": "KTaO3", "space_group": "Pm-3m", "property": "the elastic constants, and the bulk, shear and Young's moduli", "method": {"name": "small strains, starting from the crystal as relaxed in vdW-DF3-opt2", "program": "VASP 6.6.1", "run_in": "vdW-DF3-opt2", "as_run": ["VASP strained the relaxed crystal, in vdW-DF3-opt2."], "in_general": "The cell is strained slightly along each independent direction, its atoms are relaxed, and the elastic constants are read from the stresses, in the ground state's own method and magnetic order. The moduli are Hill's means for a dense polycrystal at 0 K. They say how a perfect crystal gives at first, and nothing of when it yields or breaks. Our DFT code, VASP or ABINIT gives the forces and stresses, and our own scripts fit the constants to them. Outside our DFT code they also relax the atoms, and they correct VASP's stress for its cutoff."}, "notes": ["VASP strained the relaxed crystal, in vdW-DF3-opt2."], "structure": {"cell": {"a": 4}, "sites": [["K", "1a", 0, 0, 0], ["Ta", "1b", 0.5, 0.5, 0.5], ["O", "3c", 0, 0.5, 0.5]], "relaxed_in": "vdW-DF3-opt2", "starting_structure": "a measured one from the Crystallography Open Database"}, "values": {"bulk_modulus_in_GPa": 201, "shear_modulus_in_GPa": 128, "Young's_modulus_in_GPa": 317}, "notes_on_the_results": {"notes": ["Elastic constants in GPa (atoms relaxed under strains of about 1%): C₁₁ = 447, C₁₂ = 77.5, C₄₄ = 100.", "A polycrystal, by Hill's mean: bulk modulus 201 GPa, shear modulus 128 GPa, Young's modulus 317 GPa, Poisson's ratio 0.24."]}, "run_times": {"this_calculation": ["The learned potential PET-OMat, finite-difference Hessian to precondition DFT's relaxation, 2 runs (5 atoms): 1 s each on 4 vCPUs (Intel Xeon).", "VASP, vdW-DF3-opt2 relaxation in a fixed cell for the elastic constants, 2 runs (5 atoms, 250 k-points, 1 step): 34 to 46 s each on 16 vCPUs (AMD EPYC).", "Together these used 21 vCPU-minutes."]}}